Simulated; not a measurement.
{"formula": "Zr6Zn5Ga", "space_group": "Immm", "property": "Bader charges", "method": {"name": "r²SCAN, with Bader's analysis of the density", "program": "our DFT code", "known_error": "In our tests on over 100 crystals, our DFT code's and VASP's mean charges of an element differed by 0.01 e in the median, and by about 0.3 e at most, in perchlorates, where our DFT code's match a calculation with all the electrons."}, "notes": ["A Bader charge is not an oxidation state: in a salt it's usually smaller, and in an alloy it also counts how the atoms share the space.", "Our own script averages the atoms' charges, and gives any maximum of the density on a bond between two like atoms of a non-metal or metalloid to those atoms.", "Electrons between the atoms, as in an electride, count as an atom's unless the density has a maximum there."], "values": {"mean_charges_e": {"Zr": 1.08, "Zn": -1.03, "Ga": -1.34}, "mean_basin_volumes_Å3": {"Zr": 16.9, "Zn": 19.5, "Ga": 22.1}}, "structure": {"cell": {"a": 4.694, "b": 6.688, "c": 14.083}, "sites": [["Zr", "4g", 0, 0.2491, 0], ["Zr", "8l", 0, 0.2504, 0.3334], ["Zn", "2b", 0, 0.5, 0.5], ["Zn", "4i", 0, 0, 0.1671], ["Zn", "4j", 0.5, 0, 0.3302], ["Ga", "2c", 0.5, 0.5, 0]], "relaxed_in": "r²SCAN", "starting_structure": "a calculated one from the Alexandria database"}, "ground_state": {"method": "r²SCAN", "program": "our DFT code", "energy_above_hull_meV_per_atom": 34, "magnetic_order": "none"}, "run_times": {"this_property": ["Our DFT code, r²SCAN single point with Bader charges (12 atoms, 432 k-points): 13 s on 16 vCPUs (AMD EPYC)."]}}